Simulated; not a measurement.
{"formula": "SrNb2O6", "space_group": "Pbam", "property": "elastic stiffness", "method": {"name": "r²SCAN, from the stresses under strains of about 1% with the atoms relaxed, at 0 K", "program": "dft", "known_error": "In our tests of r²SCAN on semiconductors and insulators without moments, the bulk modulus was typically 6% from the measured one (167 crystals), and the shear modulus 4%, mostly too high (57)."}, "notes": ["The constants are the independent ones, in Voigt's notation, with x along a and y in the plane of a and b.", "The first three moduli are a polycrystal's, as Hill's means of Reuss's and Voigt's bounds, and they give the sound speeds and the Debye temperature. The hydrostatic bulk modulus is a single crystal's, in the limit of zero pressure. The minimum conductivity is Cahill's estimate of what vibrations alone would carry in the same solid fully disordered, at high temperature, and isn't the crystal's.", "An elastically stable crystal can still have unstable vibrations.", "The remaining notes are on the crystal's structure and ground state.", "In a wide-gap oxide of Ti, V, Nb, Ta, Mo or W, the gap in r²SCAN is typically 0 to 15% below the measured edge of absorption, by our tests."], "caution": "Some of these results are doubtful; see the notes after them.", "structure": {"cell": {"a": 5.862, "b": 10.669, "c": 3.847}, "sites": [["Sr", "2a", 0, 0, 0], ["Nb", "4h", 0.0452, 0.3519, 0.5], ["O", "4g", 0.1023, 0.3606, 0], ["O", "4h", 0.1031, 0.8024, 0.5], ["O", "4h", 0.2102, 0.54, 0.5]], "relaxed_in": "r²SCAN", "starting_structure": "a guess, made by putting other elements into another crystal's structure, and relaxing or resizing it with learned potentials"}, "values": {"bulk_modulus_GPa": 127, "shear_modulus_GPa": 55.8, "young_modulus_GPa": 146, "poisson_ratio": 0.31, "elastically_stable": true, "elastic_constants_GPa": {"C11": 189, "C12": 112, "C13": 113, "C22": 128, "C23": 60.5, "C33": 352, "C44": 54.0, "C55": 73.6, "C66": 66.6}, "density_g_per_cm3": 5.1, "hydrostatic_bulk_modulus_GPa": 115, "bulk_modulus_bounds_GPa": [115, 138], "shear_modulus_bounds_GPa": [47.3, 64.4], "universal_anisotropy_index": 2.0, "bulk_over_shear_modulus": 2.27, "young_moduli_along_x_y_z_GPa": [80.1, 61.6, 284], "linear_compressibilities_along_x_y_z_per_TPa": [0.33, 6.78, 1.57], "longitudinal_sound_speed_km_per_s": 6.28, "transverse_sound_speed_km_per_s": 3.31, "mean_sound_speed_km_per_s": 3.7, "debye_temperature_K": 464, "minimum_lattice_thermal_conductivity_W_per_m_K": 1.3}, "measured": ["Measured on SrNb2O6 (monoclinic, P21/c): density 5.11 g/cm³ (298 K)."], "ground_state": {"method": "r²SCAN", "program": "dft", "energy_above_hull_meV_per_atom": 22, "magnetic_order": "none"}, "notes_on_the_results": {"notes": ["The crystal is so anisotropic that its polycrystal's shear modulus, and what follows from that, is only a rough guide.", "The remaining notes are on the crystal's structure and ground state.", "The crystal lies 22 meV per atom above another structure of this formula, a measured one (COD 1530911) in space group P2_1/c."]}, "run_times": {"this_property": ["r²SCAN relaxation in a fixed cell for the elastic constants, 7 runs (18 atoms, 80 k-points): from 8 s (1 step) to 20 s (6 steps) on 16 vCPUs (AMD EPYC), summing to 1.9 min."]}}